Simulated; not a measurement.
{"material": "amorphous AlTaO₄ on InGaSb₂", "family": "amorphous insulators on silicon, germanium and other cubic channels", "design": {"channel": "InGaSb2", "host": "Ta", "guest": "Al", "share": 0.5, "nitrogen": 0}, "what": "one periodic stack of amorphous AlTaO₄ and InGaSb₂(001), with two interfaces", "formula": "Al29Ga24In24Ta29O128Sb40", "method": "A stack is periodic, with two abrupt interfaces on InGaSb₂(001), and has no native oxide, interlayer, hydrogen or fixed charge. Both of the channel's faces end in Ga and In. The insulator has just enough extra anions to take the electrons of the faces' cut bonds. The channel is an unstrained, ordered cell of eight atoms, and not a random alloy. The insulator was melted and quenched between the faces by the learned potential PET-MAD, with every mass set to 25 u, under restraints that keep the channel whole, its back bonds free of anions, the anions apart and the film unpolarised. Then r²SCAN relaxed it for up to about eight steps at one k-point, with the channel's inner planes held, and lined up the two sides by the potentials at their atoms. The insulator's edges are medians over 6 cells of the glass alone, which PET-MAD quenched and r²SCAN relaxed. They are from PBE0 with 1/ε∞ of exact exchange, in one snapshot of PET-MAD's zero-point and 300 K vibrations. The channel's edges are HSE06's at r²SCAN's lattice, with the valence edge raised as spin–orbit coupling raises r²SCAN's. The code is our DFT code, but for the channel's lattice and spin–orbit shift and the glass's ε∞, which are VASP's.", "check_against_measurements": {"summary": "This method failed its check, against internal photoemission from one group on 12 channels and photoemission from seven groups on silicon. Between channels, a change in the insulator's conduction edge over the channel's valence edge was 0.68 eV off (root mean square), where 0.5 was allowed and predicting no change gives 0.70. A change of insulator was 0.69 eV off for electrons, against 0.64, and 0.87 for holes, against 0.92. Without silica, both were about twice as far off as predicting no change. Against internal photoemission, the conduction edges of insulators other than silica lay 0.5 eV too low on silicon, on average, and 0.5 eV too high on germanium. Barriers for holes were 0.7 eV too high on average, and Al₂O₃'s and HfO₂'s on silicon 0.9 to 2.3 eV too high. Nine of the alloy channels weren't compared, SiGe among them. The channel's gap, which the barrier for electrons subtracts, is unchecked, as are the density, the permittivity and the bonds.", "properties": {}}, "caveats": ["The potential feels no long-range field, and it sets where the ions near the interface end up, and so the interface's dipole. Melting eight pairs again in r²SCAN moved their mean barriers by up to 0.7 eV, and the standard errors leave that out.", "A stack has a gap if r²SCAN gives it over 0.3 eV at its one k-point. The others are averaged in, and the mean is unsound if they are the majority.", "By our own rule, a cell is partly crystallised if its cations' strongest Bragg peak is over half a perfect crystal's. Glassy ones have 0.15 to 0.4 of it, and some lie between.", "The hybrid's gaps of these glasses can miss those of real films by about 2 eV either way. Silica's is 9.9 eV against a measured 8.9 (Afanas'ev and Stesmans, 2000)."], "caution": "Some of these results are doubtful; see the notes after them.", "this_stack": {"electron_barrier_ev": 2.344, "hole_barrier_ev": 3.897, "r2scan_gap_at_one_k_point_ev": 0.857}, "mean_of_all_stacks": {"electron_barrier_ev": 2.535, "hole_barrier_ev": 3.706, "percent_with_a_gap": 100.0}, "partly_crystallised": false, "strongest_bragg_peak_of_the_cations": 0.134, "mean_atom_of_the_channel_faces": {"bonds_to_insulator_anions": 2.125, "bonds_to_insulator_cations": 0.062, "bonds_along_the_face": 0.0, "share_with_under_four_bonds": 0.125}, "largest_force_left_ev_angstrom": 0.042, "quench_ps": 14.1, "structure_from_learned_potential": {"lattice_angstrom": [[12.697, 0.0, 0.0], [0.0, 12.697, 0.0], [0.0, 0.0, 33.855]], "sites_fractional": [["Ga", 0.0183, 0.0455, 0.4581], ["In", 0.2341, 0.224, 0.4594], ["Ga", 0.0235, 0.5361, 0.4628], ["In", 0.2227, 0.7334, 0.4702], ["Ga", 0.5811, 0.0387, 0.4913], ["In", 0.8312, 0.308, 0.467], ["Ga", 0.516, 0.5021, 0.4603], ["In", 0.7524, 0.7773, 0.4599], ["Sb", 0.1193, 0.3823, 0.4201], ["Sb", 0.396, 0.1144, 0.4205], ["Sb", 0.1176, 0.8838, 0.4226], ["Sb", 0.3758, 0.6243, 0.4222], ["Sb", 0.6407, 0.374, 0.4216], ["Sb", 0.883, 0.1429, 0.4137], ["Sb", 0.5906, 0.9008, 0.428], ["Sb", 0.886, 0.6375, 0.419], ["Ga", 0.0088, 0.2599, 0.3718], ["In", 0.2549, 0.0046, 0.3746], ["Ga", 0.0048, 0.7603, 0.3746], ["In", 0.2518, 0.501, 0.3732], ["Ga", 0.4987, 0.2475, 0.3754], ["In", 0.7431, 0.9972, 0.3769], ["Ga", 0.4922, 0.7512, 0.3768], ["In", 0.7562, 0.5065, 0.3736], ["Sb", 0.1164, 0.125, 0.3282], ["Sb", 0.3836, 0.375, 0.3282], ["Sb", 0.1164, 0.625, 0.3282], ["Sb", 0.3836, 0.875, 0.3282], ["Sb", 0.6164, 0.125, 0.3282], ["Sb", 0.8836, 0.375, 0.3282], ["Sb", 0.6164, 0.625, 0.3282], ["Sb", 0.8836, 0.875, 0.3282], ["Ga", 0.0, 0.0, 0.2813], ["In", 0.25, 0.25, 0.2813], ["Ga", 0.0, 0.5, 0.2813], ["In", 0.25, 0.75, 0.2813], ["Ga", 0.5, 0.0, 0.2813], ["In", 0.75, 0.25, 0.2813], ["Ga", 0.5, 0.5, 0.2813], ["In", 0.75, 0.75, 0.2813], ["Sb", 0.1164, 0.375, 0.2344], ["Sb", 0.3836, 0.125, 0.2344], ["Sb", 0.1164, 0.875, 0.2344], ["Sb", 0.3836, 0.625, 0.2344], ["Sb", 0.6164, 0.375, 0.2344], ["Sb", 0.8836, 0.125, 0.2344], ["Sb", 0.6164, 0.875, 0.2344], ["Sb", 0.8836, 0.625, 0.2344], ["Ga", 0.0, 0.25, 0.1875], ["In", 0.25, 0.0, 0.1875], ["Ga", 0.0, 0.75, 0.1875], ["In", 0.25, 0.5, 0.1875], ["Ga", 0.5, 0.25, 0.1875], ["In", 0.75, 0.0, 0.1875], ["Ga", 0.5, 0.75, 0.1875], ["In", 0.75, 0.5, 0.1875], ["Sb", 0.1164, 0.125, 0.1406], ["Sb", 0.3836, 0.375, 0.1406], ["Sb", 0.1164, 0.625, 0.1406], ["Sb", 0.3836, 0.875, 0.1406], ["Sb", 0.6164, 0.125, 0.1406], ["Sb", 0.8836, 0.375, 0.1406], ["Sb", 0.6164, 0.625, 0.1406], ["Sb", 0.8836, 0.875, 0.1406], ["Ga", 0.9959, 0.0026, 0.0944], ["In", 0.2484, 0.2514, 0.0928], ["Ga", 0.0026, 0.4991, 0.0939], ["In", 0.2461, 0.7525, 0.0929], ["Ga", 0.4993, 0.0016, 0.0946], ["In", 0.7438, 0.253, 0.0911], ["Ga", 0.5009, 0.4984, 0.0928], ["In", 0.7486, 0.7498, 0.0924], ["Sb", 0.1143, 0.3761, 0.0453], ["Sb", 0.392, 0.1335, 0.0472], ["Sb", 0.1143, 0.8894, 0.0465], ["Sb", 0.3641, 0.6075, 0.0497], ["Sb", 0.6219, 0.3835, 0.0413], ["Sb", 0.8722, 0.1136, 0.0448], ["Sb", 0.6228, 0.89, 0.0486], ["Sb", 0.8849, 0.618, 0.0471], ["Ga", 0.9698, 0.2632, 0.0051], ["In", 0.2404, 0.0331, 0.0019], ["Ga", 0.974, 0.7772, 0.0069], ["In", 0.2485, 0.482, 0.9889], ["Ga", 0.4916, 0.2683, 0.9954], ["In", 0.7705, 0.9779, 0.9886], ["Ga", 0.5109, 0.7317, 0.0229], ["In", 0.7881, 0.4738, 0.9922], ["O", 0.9446, 0.0593, 0.5084], ["O", 0.6912, 0.0303, 0.7793], ["O", 0.8377, 0.4141, 0.8903], ["O", 0.9118, 0.3602, 0.5908], ["Ta", 0.3949, 0.9806, 0.8097], ["Ta", 0.6907, 0.1631, 0.757], ["Al", 0.656, 0.5079, 0.6857], ["O", 0.5983, 0.3808, 0.6701], ["O", 0.2196, 0.0809, 0.6375], ["O", 0.0341, 0.2476, 0.9552], ["O", 0.2149, 0.1464, 0.9583], ["O", 0.4099, 0.41, 0.6241], ["Al", 0.3878, 0.1926, 0.8569], ["O", 0.1011, 0.8513, 0.8328], ["O", 0.5761, 0.665, 0.9852], ["O", 0.1086, 0.406, 0.6324], ["O", 0.7176, 0.7584, 0.9251], ["Ta", 0.2499, 0.6585, 0.5833], ["Ta", 0.4955, 0.6813, 0.5335], ["Ta", 0.7306, 0.5942, 0.8053], ["Ta", 0.1635, 0.2403, 0.9226], ["O", 0.3339, 0.2369, 0.5084], ["O", 0.2002, 0.0224, 0.7194], ["Al", 0.6548, 0.8835, 0.5608], ["O", 0.8829, 0.639, 0.913], ["Al", 0.8358, 0.8008, 0.8318], ["Ta", 0.8185, 0.7829, 0.7305], ["O", 0.252, 0.516, 0.5923], ["O", 0.4553, 0.0293, 0.5198], ["O", 0.0911, 0.565, 0.8917], ["O", 0.9269, 0.4456, 0.4898], ["Ta", 0.042, 0.5302, 0.7755], ["Ta", 0.0931, 0.0184, 0.8561], ["Ta", 0.5671, 0.0807, 0.9171], ["O", 0.492, 0.2606, 0.571], ["O", 0.7746, 0.5918, 0.5733], ["O", 0.1844, 0.7871, 0.5534], ["Ta", 0.3264, 0.9026, 0.9116], ["O", 0.105, 0.1441, 0.4843], ["Ta", 0.8582, 0.7984, 0.9269], ["O", 0.4278, 0.4596, 0.8162], ["O", 0.5242, 0.183, 0.8739], ["Al", 0.4306, 0.2137, 0.7589], ["Al", 0.1572, 0.0568, 0.5937], ["O", 0.265, 0.5081, 0.6834], ["O", 0.2881, 0.871, 0.6752], ["O", 0.3321, 0.8701, 0.8457], ["O", 0.9169, 0.3026, 0.7517], ["Al", 0.22, 0.7876, 0.8481], ["O", 0.5831, 0.5008, 0.7282], ["O", 0.1857, 0.514, 0.7635], ["O", 0.7164, 0.8574, 0.8312], ["Ta", 0.052, 0.8155, 0.5756], ["O", 0.6994, 0.0084, 0.6666], ["O", 0.0397, 0.1242, 0.5777], ["O", 0.97, 0.4915, 0.7291], ["Ta", 0.384, 0.6637, 0.9111], ["O", 0.5277, 0.9733, 0.8296], ["O", 0.3944, 0.3563, 0.9737], ["O", 0.8992, 0.8283, 0.7848], ["O", 0.8556, 0.9153, 0.7127], ["O", 0.1026, 0.222, 0.7011], ["Al", 0.5807, 0.3455, 0.7218], ["Al", 0.9723, 0.39, 0.6355], ["O", 0.0348, 0.6713, 0.7797], ["O", 0.5757, 0.569, 0.803], ["O", 0.0469, 0.3392, 0.8906], ["O", 0.5496, 0.6114, 0.5752], ["O", 0.8498, 0.3186, 0.9759], ["O", 0.3477, 0.6606, 0.5378], ["O", 0.1199, 0.6175, 0.487], ["Ta", 0.3988, 0.8523, 0.6404], ["Ta", 0.2289, 0.1597, 0.6866], ["O", 0.7672, 0.8062, 0.534], ["Al", 0.2673, 0.5803, 0.7273], ["O", 0.788, 0.4926, 0.6997], ["O", 0.8467, 0.9608, 0.9309], ["O", 0.446, 0.4339, 0.895], ["O", 0.9485, 0.029, 0.8619], ["Ta", 0.3011, 0.5475, 0.8153], ["O", 0.0983, 0.8767, 0.7518], ["O", 0.7107, 0.3226, 0.7379], ["O", 0.9185, 0.0782, 0.6541], ["Al", 0.9489, 0.0445, 0.6065], ["O", 0.8591, 0.1907, 0.9058], ["O", 0.847, 0.8302, 0.988], ["O", 0.4808, 0.4071, 0.5004], ["O", 0.5409, 0.1882, 0.953], ["O", 0.7303, 0.6984, 0.765], ["O", 0.3879, 0.6127, 0.8568], ["O", 0.9024, 0.8274, 0.8759], ["Ta", 0.2534, 0.4205, 0.64], ["O", 0.926, 0.7297, 0.5925], ["O", 0.802, 0.1431, 0.7163], ["Ta", 0.2386, 0.858, 0.7284], ["Al", 0.826, 0.0272, 0.6875], ["Ta", 0.5335, 0.3364, 0.6194], ["O", 0.5447, 0.8183, 0.5377], ["O", 0.6775, 0.2221, 0.8064], ["Al", 0.6653, 0.9794, 0.8287], ["Al", 0.7904, 0.5423, 0.8979], ["O", 0.5738, 0.1853, 0.4904], ["O", 0.2571, 0.7499, 0.8974], ["Ta", 0.9505, 0.2118, 0.712], ["O", 0.315, 0.2547, 0.8942], ["Al", 0.3585, 0.3654, 0.9238], ["O", 0.6436, 0.0003, 0.9514], ["O", 0.6957, 0.9859, 0.5214], ["Al", 0.0214, 0.1786, 0.5271], ["Ta", 0.0255, 0.5955, 0.9389], ["O", 0.0897, 0.3065, 0.5373], ["Ta", 0.9748, 0.3929, 0.5429], ["O", 0.607, 0.3863, 0.8494], ["Ta", 0.851, 0.9474, 0.5208], ["O", 0.3241, 0.8521, 0.4965], ["Al", 0.4899, 0.4924, 0.7683], ["O", 0.8531, 0.9073, 0.4673], ["Al", 0.093, 0.4492, 0.8641], ["O", 0.3362, 0.5727, 0.9476], ["Ta", 0.9133, 0.3205, 0.9212], ["O", 0.9124, 0.6937, 0.705], ["O", 0.1268, 0.1499, 0.8795], ["O", 0.5617, 0.1931, 0.7311], ["O", 0.4384, 0.0078, 0.9101], ["O", 0.9211, 0.3093, 0.6709], ["Al", 0.0941, 0.0213, 0.7544], ["O", 0.7141, 0.7697, 0.6913], ["O", 0.1281, 0.5926, 0.9775], ["O", 0.329, 0.7149, 0.6219], ["Al", 0.7944, 0.7244, 0.5751], ["Ta", 0.584, 0.0481, 0.6386], ["O", 0.9019, 0.2593, 0.5194], ["Al", 0.0343, 0.8053, 0.7908], ["Ta", 0.4712, 0.2685, 0.5171], ["Al", 0.6618, 0.5482, 0.5951], ["O", 0.3735, 0.5708, 0.7596], ["O", 0.1878, 0.9495, 0.8923], ["O", 0.2194, 0.3823, 0.9357], ["Ta", 0.3469, 0.9451, 0.5369], ["Ta", 0.5333, 0.5088, 0.8595], ["O", 0.3834, 0.8877, 0.5865], ["O", 0.2865, 0.92, 0.9624], ["O", 0.3366, 0.8785, 0.7662], ["O", 0.5589, 0.6219, 0.4898], ["Al", 0.8215, 0.4042, 0.742], ["O", 0.5166, 0.7776, 0.6528], ["O", 0.8564, 0.9809, 0.5776], ["O", 0.0136, 0.4616, 0.8215], ["O", 0.6318, 0.4155, 0.5928], ["O", 0.9995, 0.749, 0.9523], ["O", 0.0654, 0.9425, 0.6044], ["O", 0.9806, 0.8532, 0.5311], ["O", 0.2678, 0.2785, 0.6517], ["O", 0.6892, 0.5647, 0.8624], ["O", 0.4571, 0.9882, 0.6554], ["O", 0.3326, 0.2041, 0.7204], ["O", 0.9545, 0.4712, 0.952], ["Al", 0.6481, 0.7393, 0.6491], ["O", 0.2298, 0.7124, 0.7222], ["O", 0.4169, 0.0743, 0.7687], ["O", 0.4651, 0.3568, 0.749], ["Al", 0.9869, 0.6025, 0.6018], ["O", 0.6986, 0.053, 0.8746], ["O", 0.9438, 0.5321, 0.6433], ["Al", 0.8359, 0.0564, 0.8928], ["O", 0.9856, 0.0809, 0.7363], ["O", 0.1059, 0.6795, 0.606], ["O", 0.5702, 0.1931, 0.6369], ["O", 0.1206, 0.0496, 0.8032], ["Al", 0.6343, 0.6544, 0.9405], ["O", 0.6944, 0.7904, 0.6027], ["O", 0.8402, 0.6624, 0.8309], ["O", 0.0129, 0.5303, 0.5598], ["O", 0.2182, 0.4508, 0.8417], ["O", 0.4326, 0.797, 0.9274], ["Al", 0.9047, 0.5628, 0.6918], ["O", 0.6006, 0.986, 0.5905], ["O", 0.6535, 0.5966, 0.6453], ["O", 0.8041, 0.4847, 0.7832], ["O", 0.7142, 0.5382, 0.9421], ["O", 0.4446, 0.2445, 0.812], ["O", 0.3257, 0.0786, 0.8417], ["O", 0.2283, 0.6771, 0.817], ["Al", 0.5724, 0.2626, 0.8351], ["O", 0.2305, 0.0255, 0.5515], ["O", 0.535, 0.6227, 0.9046]]}, "structure_after_r2scan": {"lattice_angstrom": [[12.697, 0.0, 0.0], [0.0, 12.697, 0.0], [0.0, 0.0, 33.855]], "sites_fractional": [["Ga", 0.0205, 0.0366, 0.4602], ["In", 0.2339, 0.2167, 0.4626], ["Ga", 0.0271, 0.5287, 0.4664], ["In", 0.2243, 0.7232, 0.4704], ["Ga", 0.5852, 0.0242, 0.4929], ["In", 0.8307, 0.303, 0.4706], ["Ga", 0.5174, 0.4923, 0.4598], ["In", 0.7603, 0.7669, 0.4598], ["Sb", 0.1223, 0.3769, 0.423], ["Sb", 0.3945, 0.1108, 0.4219], ["Sb", 0.1196, 0.8774, 0.4241], ["Sb", 0.3786, 0.6188, 0.4228], ["Sb", 0.6444, 0.3654, 0.4228], ["Sb", 0.8866, 0.1407, 0.4167], ["Sb", 0.6, 0.8907, 0.4294], ["Sb", 0.8918, 0.6296, 0.4199], ["Ga", 0.0085, 0.2592, 0.3726], ["In", 0.2529, 0.0024, 0.3749], ["Ga", 0.0044, 0.7587, 0.3746], ["In", 0.2499, 0.498, 0.3737], ["Ga", 0.4947, 0.244, 0.3754], ["In", 0.745, 0.9979, 0.3774], ["Ga", 0.492, 0.7488, 0.3765], ["In", 0.7547, 0.5037, 0.3742], ["Sb", 0.1164, 0.125, 0.3282], ["Sb", 0.3836, 0.375, 0.3282], ["Sb", 0.1164, 0.625, 0.3282], ["Sb", 0.3836, 0.875, 0.3282], ["Sb", 0.6164, 0.125, 0.3282], ["Sb", 0.8836, 0.375, 0.3282], ["Sb", 0.6164, 0.625, 0.3282], ["Sb", 0.8836, 0.875, 0.3282], ["Ga", 0.0, 0.0, 0.2813], ["In", 0.25, 0.25, 0.2813], ["Ga", 0.0, 0.5, 0.2813], ["In", 0.25, 0.75, 0.2813], ["Ga", 0.5, 0.0, 0.2813], ["In", 0.75, 0.25, 0.2813], ["Ga", 0.5, 0.5, 0.2813], ["In", 0.75, 0.75, 0.2813], ["Sb", 0.1164, 0.375, 0.2344], ["Sb", 0.3836, 0.125, 0.2344], ["Sb", 0.1164, 0.875, 0.2344], ["Sb", 0.3836, 0.625, 0.2344], ["Sb", 0.6164, 0.375, 0.2344], ["Sb", 0.8836, 0.125, 0.2344], ["Sb", 0.6164, 0.875, 0.2344], ["Sb", 0.8836, 0.625, 0.2344], ["Ga", 0.0, 0.25, 0.1875], ["In", 0.25, 0.0, 0.1875], ["Ga", 0.0, 0.75, 0.1875], ["In", 0.25, 0.5, 0.1875], ["Ga", 0.5, 0.25, 0.1875], ["In", 0.75, 0.0, 0.1875], ["Ga", 0.5, 0.75, 0.1875], ["In", 0.75, 0.5, 0.1875], ["Sb", 0.1164, 0.125, 0.1406], ["Sb", 0.3836, 0.375, 0.1406], ["Sb", 0.1164, 0.625, 0.1406], ["Sb", 0.3836, 0.875, 0.1406], ["Sb", 0.6164, 0.125, 0.1406], ["Sb", 0.8836, 0.375, 0.1406], ["Sb", 0.6164, 0.625, 0.1406], ["Sb", 0.8836, 0.875, 0.1406], ["Ga", 0.9973, 0.001, 0.0951], ["In", 0.2521, 0.2472, 0.0933], ["Ga", 0.0047, 0.4966, 0.0946], ["In", 0.2493, 0.7493, 0.0932], ["Ga", 0.5026, 0.9982, 0.0954], ["In", 0.7469, 0.2489, 0.0918], ["Ga", 0.5021, 0.4975, 0.0931], ["In", 0.7507, 0.7463, 0.0923], ["Sb", 0.1157, 0.3714, 0.047], ["Sb", 0.3941, 0.1256, 0.0484], ["Sb", 0.1134, 0.8831, 0.048], ["Sb", 0.3659, 0.6046, 0.0488], ["Sb", 0.6204, 0.3757, 0.0427], ["Sb", 0.8735, 0.1084, 0.0456], ["Sb", 0.622, 0.8848, 0.0482], ["Sb", 0.8844, 0.6098, 0.0474], ["Ga", 0.9731, 0.2585, 0.0076], ["In", 0.2416, 0.0221, 0.0049], ["Ga", 0.9779, 0.7654, 0.009], ["In", 0.249, 0.4736, 0.9914], ["Ga", 0.4947, 0.2546, 0.9975], ["In", 0.7755, 0.967, 0.991], ["Ga", 0.5146, 0.7253, 0.0217], ["In", 0.784, 0.4633, 0.9951], ["O", 0.9463, 0.0499, 0.5112], ["O", 0.6956, 0.0215, 0.7834], ["O", 0.8452, 0.4045, 0.8922], ["O", 0.918, 0.3478, 0.5943], ["Ta", 0.4027, 0.965, 0.8128], ["Ta", 0.6968, 0.1526, 0.7596], ["Al", 0.6613, 0.4944, 0.6872], ["O", 0.606, 0.367, 0.6722], ["O", 0.2217, 0.0702, 0.6405], ["O", 0.0388, 0.2393, 0.9582], ["O", 0.217, 0.1366, 0.962], ["O", 0.4198, 0.4005, 0.628], ["Al", 0.3916, 0.1784, 0.8596], ["O", 0.1084, 0.8368, 0.8359], ["O", 0.5947, 0.6497, 0.9905], ["O", 0.1181, 0.3841, 0.6372], ["O", 0.7233, 0.7467, 0.9282], ["Ta", 0.2562, 0.6437, 0.5851], ["Ta", 0.5028, 0.6666, 0.5344], ["Ta", 0.7363, 0.5802, 0.8069], ["Ta", 0.1681, 0.2293, 0.9254], ["O", 0.3377, 0.2237, 0.5109], ["O", 0.2073, 0.0071, 0.7217], ["Al", 0.662, 0.8692, 0.5624], ["O", 0.8887, 0.6273, 0.9157], ["Al", 0.8407, 0.7865, 0.834], ["Ta", 0.8258, 0.7688, 0.7325], ["O", 0.2578, 0.5015, 0.5962], ["O", 0.4616, 0.0124, 0.5232], ["O", 0.0997, 0.553, 0.8937], ["O", 0.9295, 0.4385, 0.4939], ["Ta", 0.0463, 0.5159, 0.7782], ["Ta", 0.1018, 0.0054, 0.8587], ["Ta", 0.5714, 0.0669, 0.9195], ["O", 0.4953, 0.2561, 0.5718], ["O", 0.7876, 0.5784, 0.5778], ["O", 0.1942, 0.7778, 0.5581], ["Ta", 0.3308, 0.8876, 0.9161], ["O", 0.1079, 0.1329, 0.4877], ["Ta", 0.8637, 0.7883, 0.9292], ["O", 0.4352, 0.4459, 0.8191], ["O", 0.5279, 0.1685, 0.8762], ["Al", 0.4371, 0.2001, 0.7623], ["Al", 0.1611, 0.0451, 0.5963], ["O", 0.2703, 0.4934, 0.6867], ["O", 0.2968, 0.8537, 0.6779], ["O", 0.339, 0.856, 0.8492], ["O", 0.922, 0.2855, 0.7549], ["Al", 0.2272, 0.7736, 0.851], ["O", 0.5894, 0.4877, 0.7302], ["O", 0.1904, 0.4999, 0.7665], ["O", 0.7215, 0.8435, 0.833], ["Ta", 0.0593, 0.8042, 0.5784], ["O", 0.6986, 0.9964, 0.6708], ["O", 0.0429, 0.1113, 0.5805], ["O", 0.9722, 0.4752, 0.732], ["Ta", 0.3894, 0.6492, 0.9134], ["O", 0.5337, 0.9575, 0.8348], ["O", 0.3997, 0.3441, 0.9762], ["O", 0.9064, 0.813, 0.7875], ["O", 0.8586, 0.9034, 0.7159], ["O", 0.1094, 0.2078, 0.7037], ["Al", 0.5879, 0.3323, 0.7235], ["Al", 0.9808, 0.3763, 0.6383], ["O", 0.0417, 0.6562, 0.7846], ["O", 0.5823, 0.5543, 0.8052], ["O", 0.0539, 0.3262, 0.8929], ["O", 0.5613, 0.5978, 0.5755], ["O", 0.8533, 0.3121, 0.9779], ["O", 0.3554, 0.6438, 0.5409], ["O", 0.1212, 0.612, 0.4919], ["Ta", 0.4055, 0.8356, 0.642], ["Ta", 0.2358, 0.1474, 0.6898], ["O", 0.7748, 0.7923, 0.5364], ["Al", 0.2717, 0.5662, 0.7301], ["O", 0.7936, 0.4821, 0.7016], ["O", 0.8537, 0.9505, 0.9334], ["O", 0.4482, 0.4269, 0.8985], ["O", 0.9577, 0.0173, 0.865], ["Ta", 0.3075, 0.5333, 0.8174], ["O", 0.1051, 0.8631, 0.755], ["O", 0.7186, 0.3103, 0.7397], ["O", 0.9213, 0.0636, 0.6568], ["Al", 0.9532, 0.0296, 0.6089], ["O", 0.8656, 0.1791, 0.9091], ["O", 0.8505, 0.8199, 0.9905], ["O", 0.4841, 0.3956, 0.5], ["O", 0.5468, 0.1738, 0.9555], ["O", 0.7368, 0.6867, 0.7674], ["O", 0.3958, 0.6004, 0.8585], ["O", 0.9063, 0.8161, 0.8779], ["Ta", 0.2623, 0.4061, 0.6432], ["O", 0.9332, 0.7193, 0.5959], ["O", 0.8084, 0.1283, 0.7189], ["Ta", 0.2449, 0.8442, 0.7308], ["Al", 0.8269, 0.0131, 0.6893], ["Ta", 0.5409, 0.324, 0.6204], ["O", 0.5524, 0.803, 0.5398], ["O", 0.6803, 0.2153, 0.8082], ["Al", 0.6712, 0.9661, 0.832], ["Al", 0.7964, 0.5319, 0.8993], ["O", 0.5786, 0.1706, 0.4939], ["O", 0.2623, 0.7365, 0.9006], ["Ta", 0.9552, 0.1961, 0.7146], ["O", 0.3211, 0.2414, 0.8974], ["Al", 0.3631, 0.3531, 0.9265], ["O", 0.6482, 0.9868, 0.9534], ["O", 0.7014, 0.9721, 0.5239], ["Al", 0.0239, 0.1673, 0.5298], ["Ta", 0.0314, 0.5844, 0.9403], ["O", 0.0944, 0.2942, 0.5408], ["Ta", 0.9799, 0.3809, 0.5459], ["O", 0.6103, 0.3715, 0.8554], ["Ta", 0.8567, 0.935, 0.523], ["O", 0.3274, 0.8362, 0.4993], ["Al", 0.4966, 0.4783, 0.7704], ["O", 0.8607, 0.8954, 0.4699], ["Al", 0.1008, 0.4363, 0.8667], ["O", 0.3412, 0.5624, 0.951], ["Ta", 0.919, 0.3108, 0.9235], ["O", 0.9237, 0.68, 0.7089], ["O", 0.1349, 0.1359, 0.8827], ["O", 0.5679, 0.1794, 0.7336], ["O", 0.4421, 0.9938, 0.9148], ["O", 0.9285, 0.2989, 0.6749], ["Al", 0.1028, 0.0073, 0.7571], ["O", 0.7244, 0.7516, 0.6926], ["O", 0.1306, 0.587, 0.9802], ["O", 0.3349, 0.6988, 0.6245], ["Al", 0.803, 0.7119, 0.5772], ["Ta", 0.5868, 0.0347, 0.6403], ["O", 0.905, 0.2498, 0.5227], ["Al", 0.0415, 0.7915, 0.7936], ["Ta", 0.4749, 0.258, 0.5175], ["Al", 0.6708, 0.5345, 0.5968], ["O", 0.3793, 0.5557, 0.762], ["O", 0.1929, 0.9361, 0.8962], ["O", 0.2247, 0.3711, 0.9384], ["Ta", 0.3508, 0.9303, 0.5389], ["Ta", 0.5385, 0.4963, 0.8624], ["O", 0.3909, 0.8732, 0.5884], ["O", 0.292, 0.9066, 0.9667], ["O", 0.3421, 0.8647, 0.769], ["O", 0.5649, 0.6082, 0.4906], ["Al", 0.8312, 0.3917, 0.7432], ["O", 0.524, 0.7641, 0.6561], ["O", 0.8605, 0.9653, 0.5806], ["O", 0.021, 0.4473, 0.8241], ["O", 0.6435, 0.4015, 0.5954], ["O", 0.0035, 0.7398, 0.9546], ["O", 0.0701, 0.9303, 0.6082], ["O", 0.9882, 0.8423, 0.5339], ["O", 0.2849, 0.265, 0.6567], ["O", 0.6939, 0.5524, 0.8642], ["O", 0.4616, 0.9733, 0.6576], ["O", 0.3323, 0.1894, 0.7272], ["O", 0.9665, 0.4583, 0.9536], ["Al", 0.6547, 0.7248, 0.6506], ["O", 0.2338, 0.6979, 0.7262], ["O", 0.431, 0.06, 0.7728], ["O", 0.4742, 0.3426, 0.7522], ["Al", 0.9933, 0.5917, 0.6043], ["O", 0.7069, 0.0407, 0.8768], ["O", 0.9563, 0.5194, 0.6465], ["Al", 0.8436, 0.0455, 0.8951], ["O", 0.994, 0.0688, 0.7402], ["O", 0.1127, 0.6674, 0.6085], ["O", 0.5702, 0.18, 0.6383], ["O", 0.1309, 0.0353, 0.8058], ["Al", 0.6409, 0.6421, 0.9434], ["O", 0.7021, 0.7762, 0.605], ["O", 0.8449, 0.6476, 0.8339], ["O", 0.0221, 0.5166, 0.5636], ["O", 0.2265, 0.4368, 0.8447], ["O", 0.4361, 0.7808, 0.9324], ["Al", 0.9118, 0.5499, 0.6941], ["O", 0.6081, 0.9699, 0.5933], ["O", 0.658, 0.5826, 0.647], ["O", 0.8113, 0.4709, 0.7852], ["O", 0.72, 0.5257, 0.9433], ["O", 0.4474, 0.2324, 0.8152], ["O", 0.3318, 0.0631, 0.8444], ["O", 0.2351, 0.662, 0.8206], ["Al", 0.5754, 0.2502, 0.8379], ["O", 0.2363, 0.0119, 0.5551], ["O", 0.5412, 0.6109, 0.908]]}, "definitions": "The barrier for holes is the channel's valence edge less the insulator's, and that for electrons is the insulator's conduction edge less the channel's. By our own rule, the glass's valence edge passes over one filled level for every 20 anions, which in oxides usually puts it 0.2 to 0.7 eV under the highest, and with nitrogen can put it further. Its conduction edge passes over up to as many empty levels that are spread over fewer than ten atoms.", "notes_on_the_results": {"caveats": ["The channel has next to no gap in this calculation, and any that the real one has would lower the barrier for electrons."]}, "run_times": ["r²SCAN and HSE06 on the channel's crystal in our DFT code (8 atoms): 296 s on 16 vCPUs (Intel Xeon).", "melt, quench and vibrations of the glass with PET-MAD, 6 runs (108 atoms): 1,697 to 1,790 s each on 4 vCPUs (AMD EPYC).", "r²SCAN relaxation of the glass in our DFT code, 6 runs (108 atoms): 125 to 575 s each on 16 vCPUs (AMD EPYC).", "levels of the glass in our DFT code, once with HSE06 and twice with dielectric-dependent PBE0, 6 runs (108 atoms): 189 to 618 s each on 16 vCPUs (AMD EPYC, Intel Xeon).", "melt and quench of the insulator on the channel with PET-MAD, 10 runs (274 atoms): 667 to 1,857 s each on 16 vCPUs (AMD EPYC, Intel Xeon).", "r²SCAN relaxation of the stack in our DFT code, 10 runs (274 atoms): 377 to 624 s each on 16 vCPUs (AMD EPYC, Intel Xeon)."]}